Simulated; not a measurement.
{"formula": "Rb2TiSi6O15", "space_group": "Cc", "property": "Raman spectrum", "method": {"name": "harmonic modes at Γ, from force constants, Born charges and Raman tensors by perturbation theory in r²SCAN, with Placzek's formula for a powder's areas at 532 nm and 300 K, off resonance", "program": "The DFT code, with our own scripts for the modes, their symmetries and their areas", "known_error": "In our tests on 40 insulators, half of 110 measured Raman lines were met within 1.4%, and nine in ten within 7%; the line of largest area was the one that is measured strongest in 8 of 10 crystals (whose spectra we took from memory), and no efficiency was set against a measured one."}, "notes": ["Strongest means of largest area. Widths aren't calculated, and a narrow line may stand taller.", "Only a few kinds of bond are examined in naming a mode's motion, so it may also stretch others.", "Polar modes are given at their transverse frequencies, with only the Raman area that is scattered within about 15 cm⁻¹ of those. Their longitudinal and oblique waves scatter at other frequencies, and are left out of the lines, the total and the shares.", "Stability away from Γ wasn't calculated.", "The remaining notes are on the crystal's structure and ground state.", "In a wide-gap oxide of Ti, V, Nb, Ta, Mo or W, the gap in r²SCAN is typically 0 to 15% below the measured edge of absorption, by our tests."], "caution": "Some of these results are doubtful; see the notes after them.", "values": {"lines_allowed_by_symmetry": 141, "strongest_line_cm-1": 181, "strongest_line_percent_of_area": 8, "strongest_line_efficiency_1e-9_per_cm_per_sr": 13, "total_efficiency_1e-9_per_cm_per_sr": 160, "lines": [{"frequency_cm-1": 26, "symmetry": "A″", "area_percent_of_strongest": null, "kinetic_energy_and_motion": "Rb 43%, O 38%, Si 19%"}, {"frequency_cm-1": 46, "symmetry": "A′", "area_percent_of_strongest": null, "kinetic_energy_and_motion": "Rb 83%"}, {"frequency_cm-1": 48, "symmetry": "A″", "area_percent_of_strongest": null, "kinetic_energy_and_motion": "Rb 59%, O 30%"}, {"frequency_cm-1": 50, "symmetry": "A′", "area_percent_of_strongest": null, "kinetic_energy_and_motion": "Rb 50%, O 33%, Si 17%"}, {"frequency_cm-1": 53, "symmetry": "A′", "area_percent_of_strongest": 2, "kinetic_energy_and_motion": "Rb 68%, O 19%"}, {"frequency_cm-1": 56, "symmetry": "A″", "area_percent_of_strongest": 2, "kinetic_energy_and_motion": "Rb 70%, O 22%"}, {"frequency_cm-1": 59, "symmetry": "A″", "area_percent_of_strongest": 3, "kinetic_energy_and_motion": "Rb 67%, O 25%"}, {"frequency_cm-1": 63, "symmetry": "A″", "area_percent_of_strongest": "<1", "kinetic_energy_and_motion": "Rb 84%"}, {"frequency_cm-1": 64, "symmetry": "A′", "area_percent_of_strongest": 3, "kinetic_energy_and_motion": "Rb 92%"}, {"frequency_cm-1": 72, "symmetry": "A′", "area_percent_of_strongest": 8, "kinetic_energy_and_motion": "Rb 72%, O 18%"}, {"frequency_cm-1": 73, "symmetry": "A″", "area_percent_of_strongest": 2, "kinetic_energy_and_motion": "Rb 58%, O 32%"}, {"frequency_cm-1": 78, "symmetry": "A″", "area_percent_of_strongest": 12, "kinetic_energy_and_motion": "Rb 69%, O 22%"}, {"frequency_cm-1": 78, "symmetry": "A′", "area_percent_of_strongest": 23, "kinetic_energy_and_motion": "O 47%, Rb 39%"}, {"frequency_cm-1": 83, "symmetry": "A′", "area_percent_of_strongest": 8, "kinetic_energy_and_motion": "Rb 44%, O 44%"}, {"frequency_cm-1": 87, "symmetry": "A″", "area_percent_of_strongest": 5, "kinetic_energy_and_motion": "Rb 73%, O 19%"}, {"frequency_cm-1": 91, "symmetry": "A′", "area_percent_of_strongest": 4, "kinetic_energy_and_motion": "Rb 53%, O 34%"}, {"frequency_cm-1": 95, "symmetry": "A″", "area_percent_of_strongest": 1, "kinetic_energy_and_motion": "O 61%, Rb 30%"}, {"frequency_cm-1": 97, "symmetry": "A′", "area_percent_of_strongest": 2, "kinetic_energy_and_motion": "O 54%, Rb 28%, Si 15%"}, {"frequency_cm-1": 109, "symmetry": "A′", "area_percent_of_strongest": 33, "kinetic_energy_and_motion": "O 86%"}, {"frequency_cm-1": 110, "symmetry": "A″", "area_percent_of_strongest": "<1", "kinetic_energy_and_motion": "O 63%, Si 18%"}, {"frequency_cm-1": 130, "symmetry": "A″", "area_percent_of_strongest": 4, "kinetic_energy_and_motion": "O 80%, Si 17%"}, {"frequency_cm-1": 133, "symmetry": "A′", "area_percent_of_strongest": 10, "kinetic_energy_and_motion": "O 73%, Si 23%"}, {"frequency_cm-1": 136, "symmetry": "A″", "area_percent_of_strongest": "<1", "kinetic_energy_and_motion": "O 70%, Si 23%"}, {"frequency_cm-1": 139, "symmetry": "A′", "area_percent_of_strongest": 6, "kinetic_energy_and_motion": "O 68%, Si 21%"}, {"frequency_cm-1": 155, "symmetry": "A′", "area_percent_of_strongest": 10, "kinetic_energy_and_motion": "O 69%, Si 24%"}, {"frequency_cm-1": 161, "symmetry": "A″", "area_percent_of_strongest": 4, "kinetic_energy_and_motion": "O 70%, Si 22%"}, {"frequency_cm-1": 163, "symmetry": "A″", "area_percent_of_strongest": 5, "kinetic_energy_and_motion": "O 64%, Si 27%"}, {"frequency_cm-1": 172, "symmetry": "A′", "area_percent_of_strongest": 41, "kinetic_energy_and_motion": "O 75%, Si 24%"}, {"frequency_cm-1": 174, "symmetry": "A″", "area_percent_of_strongest": 3, "kinetic_energy_and_motion": "O 74%, Si 25%"}, {"frequency_cm-1": 181, "symmetry": "A′", "area_percent_of_strongest": 100, "kinetic_energy_and_motion": "O 73%, Si 24%"}, {"frequency_cm-1": 192, "symmetry": "A″", "area_percent_of_strongest": 7, "kinetic_energy_and_motion": "O 70%, Si 29%"}, {"frequency_cm-1": 206, "symmetry": "A′", "area_percent_of_strongest": 36, "kinetic_energy_and_motion": "O 71%, Si 17%"}, {"frequency_cm-1": 210, "symmetry": "A″", "area_percent_of_strongest": 3, "kinetic_energy_and_motion": "O 78%, Si 20%"}, {"frequency_cm-1": 224, "symmetry": "A′", "area_percent_of_strongest": "<1", "kinetic_energy_and_motion": "O 73%, Si 17%"}, {"frequency_cm-1": 228, "symmetry": "A″", "area_percent_of_strongest": 2, "kinetic_energy_and_motion": "O 70%, Si 19%"}, {"frequency_cm-1": 230, "symmetry": "A′", "area_percent_of_strongest": 6, "kinetic_energy_and_motion": "O 84%"}, {"frequency_cm-1": 239, "symmetry": "A″", "area_percent_of_strongest": 4, "kinetic_energy_and_motion": "O 82%"}, {"frequency_cm-1": 241, "symmetry": "A′", "area_percent_of_strongest": 13, "kinetic_energy_and_motion": "O 82%"}, {"frequency_cm-1": 242, "symmetry": "A″", "area_percent_of_strongest": 12, "kinetic_energy_and_motion": "O 67%, Ti 20%"}, {"frequency_cm-1": 247, "symmetry": "A′", "area_percent_of_strongest": 22, "kinetic_energy_and_motion": "O 80%, Si 15%"}, {"frequency_cm-1": 253, "symmetry": "A″", "area_percent_of_strongest": 3, "kinetic_energy_and_motion": "O 75%, Si 15%"}, {"frequency_cm-1": 259, "symmetry": "A″", "area_percent_of_strongest": 10, "kinetic_energy_and_motion": "O 61%, Ti 25%"}, {"frequency_cm-1": 274, "symmetry": "A′", "area_percent_of_strongest": 6, "kinetic_energy_and_motion": "O 76%"}, {"frequency_cm-1": 275, "symmetry": "A″", "area_percent_of_strongest": 14, "kinetic_energy_and_motion": "O 73%, Si 16%"}, {"frequency_cm-1": 276, "symmetry": "A′", "area_percent_of_strongest": 25, "kinetic_energy_and_motion": "O 73%, Si 26%"}, {"frequency_cm-1": 280, "symmetry": "A″", "area_percent_of_strongest": 2, "kinetic_energy_and_motion": "O 77%"}, {"frequency_cm-1": 285, "symmetry": "A″", "area_percent_of_strongest": 3, "kinetic_energy_and_motion": "O 79%"}, {"frequency_cm-1": 293, "symmetry": "A′", "area_percent_of_strongest": 9, "kinetic_energy_and_motion": "O 72%, Si 17%"}, {"frequency_cm-1": 302, "symmetry": "A′", "area_percent_of_strongest": 14, "kinetic_energy_and_motion": "O 72%"}, {"frequency_cm-1": 307, "symmetry": "A″", "area_percent_of_strongest": 5, "kinetic_energy_and_motion": "O 71%, Si 17%"}, {"frequency_cm-1": 313, "symmetry": "A″", "area_percent_of_strongest": 15, "kinetic_energy_and_motion": "O 88%"}, {"frequency_cm-1": 317, "symmetry": "A′", "area_percent_of_strongest": 4, "kinetic_energy_and_motion": "O 55%, Ti 38%"}, {"frequency_cm-1": 322, "symmetry": "A″", "area_percent_of_strongest": 7, "kinetic_energy_and_motion": "O 76%, Si 21%"}, {"frequency_cm-1": 323, "symmetry": "A′", "area_percent_of_strongest": 5, "kinetic_energy_and_motion": "O 74%, Si 21%"}, {"frequency_cm-1": 328, "symmetry": "A′", "area_percent_of_strongest": 24, "kinetic_energy_and_motion": "O 75%, Si 16%"}, {"frequency_cm-1": 337, "symmetry": "A″", "area_percent_of_strongest": 5, "kinetic_energy_and_motion": "O 71%, Si 21%"}, {"frequency_cm-1": 340, "symmetry": "A′", "area_percent_of_strongest": 8, "kinetic_energy_and_motion": "O 66%, Ti 18%, Si 16%"}, {"frequency_cm-1": 341, "symmetry": "A″", "area_percent_of_strongest": 10, "kinetic_energy_and_motion": "O 82%"}, {"frequency_cm-1": 348, "symmetry": "A′", "area_percent_of_strongest": 20, "kinetic_energy_and_motion": "O 83%"}, {"frequency_cm-1": 351, "symmetry": "A′", "area_percent_of_strongest": 8, "kinetic_energy_and_motion": "O 85%"}, {"frequency_cm-1": 355, "symmetry": "A″", "area_percent_of_strongest": 7, "kinetic_energy_and_motion": "O 80%, Si 18%"}, {"frequency_cm-1": 359, "symmetry": "A″", "area_percent_of_strongest": 3, "kinetic_energy_and_motion": "O 80%"}, {"frequency_cm-1": 360, "symmetry": "A′", "area_percent_of_strongest": 5, "kinetic_energy_and_motion": "O 82%, Si 17%"}, {"frequency_cm-1": 366, "symmetry": "A″", "area_percent_of_strongest": 7, "kinetic_energy_and_motion": "O 77%, Si 20%"}, {"frequency_cm-1": 367, "symmetry": "A′", "area_percent_of_strongest": 14, "kinetic_energy_and_motion": "O 67%, Si 20%"}, {"frequency_cm-1": 370, "symmetry": "A′", "area_percent_of_strongest": 4, "kinetic_energy_and_motion": "O 76%, Si 17%"}, {"frequency_cm-1": 380, "symmetry": "A′", "area_percent_of_strongest": 10, "kinetic_energy_and_motion": "O 80%, Si 16%"}, {"frequency_cm-1": 383, "symmetry": "A″", "area_percent_of_strongest": 3, "kinetic_energy_and_motion": "O 63%, Si 26%"}, {"frequency_cm-1": 397, "symmetry": "A″", "area_percent_of_strongest": 1, "kinetic_energy_and_motion": "O 79%"}, {"frequency_cm-1": 403, "symmetry": "A′", "area_percent_of_strongest": 18, "kinetic_energy_and_motion": "O 86%"}, {"frequency_cm-1": 405, "symmetry": "A′", "area_percent_of_strongest": 12, "kinetic_energy_and_motion": "O 68%, Si 32%"}, {"frequency_cm-1": 409, "symmetry": "A″", "area_percent_of_strongest": 2, "kinetic_energy_and_motion": "O 81%, Si 18%"}, {"frequency_cm-1": 414, "symmetry": "A″", "area_percent_of_strongest": 2, "kinetic_energy_and_motion": "O 79%, Si 18%"}, {"frequency_cm-1": 417, "symmetry": "A′", "area_percent_of_strongest": 5, "kinetic_energy_and_motion": "O 74%, Si 24%"}, {"frequency_cm-1": 424, "symmetry": "A″", "area_percent_of_strongest": 4, "kinetic_energy_and_motion": "O 73%, Si 20%"}, {"frequency_cm-1": 428, "symmetry": "A′", "area_percent_of_strongest": 14, "kinetic_energy_and_motion": "O 74%, Si 25%"}, {"frequency_cm-1": 438, "symmetry": "A″", "area_percent_of_strongest": 6, "kinetic_energy_and_motion": "O 74%, Si 22%"}, {"frequency_cm-1": 451, "symmetry": "A′", "area_percent_of_strongest": 6, "kinetic_energy_and_motion": "O 74%, Si 25%"}, {"frequency_cm-1": 451, "symmetry": "A″", "area_percent_of_strongest": 4, "kinetic_energy_and_motion": "O 71%, Si 27%"}, {"frequency_cm-1": 477, "symmetry": "A′", "area_percent_of_strongest": 7, "kinetic_energy_and_motion": "O 61%, Si 36%"}, {"frequency_cm-1": 478, "symmetry": "A′", "area_percent_of_strongest": 4, "kinetic_energy_and_motion": "O 68%, Si 31%"}, {"frequency_cm-1": 492, "symmetry": "A″", "area_percent_of_strongest": 5, "kinetic_energy_and_motion": "O 75%, Si 22%"}, {"frequency_cm-1": 493, "symmetry": "A′", "area_percent_of_strongest": 13, "kinetic_energy_and_motion": "O 87%"}, {"frequency_cm-1": 493, "symmetry": "A″", "area_percent_of_strongest": 2, "kinetic_energy_and_motion": "O 66%, Si 28%"}, {"frequency_cm-1": 504, "symmetry": "A″", "area_percent_of_strongest": 13, "kinetic_energy_and_motion": "O 68%, Si 20%"}, {"frequency_cm-1": 509, "symmetry": "A′", "area_percent_of_strongest": 29, "kinetic_energy_and_motion": "O 85%"}, {"frequency_cm-1": 517, "symmetry": "A″", "area_percent_of_strongest": 3, "kinetic_energy_and_motion": "O 68%, Si 23%"}, {"frequency_cm-1": 523, "symmetry": "A″", "area_percent_of_strongest": 2, "kinetic_energy_and_motion": "O 75%, Si 20%"}, {"frequency_cm-1": 529, "symmetry": "A′", "area_percent_of_strongest": 33, "kinetic_energy_and_motion": "O 61%, Si 28%"}, {"frequency_cm-1": 532, "symmetry": "A″", "area_percent_of_strongest": 21, "kinetic_energy_and_motion": "O 72%, Si 17%"}, {"frequency_cm-1": 540, "symmetry": "A′", "area_percent_of_strongest": 57, "kinetic_energy_and_motion": "O 63%, Si 25%"}, {"frequency_cm-1": 549, "symmetry": "A′", "area_percent_of_strongest": 9, "kinetic_energy_and_motion": "O 62%, Si 26%"}, {"frequency_cm-1": 562, "symmetry": "A″", "area_percent_of_strongest": 1, "kinetic_energy_and_motion": "O 68%, Si 27%"}, {"frequency_cm-1": 601, "symmetry": "A′", "area_percent_of_strongest": 2, "kinetic_energy_and_motion": "Si 50%, O 49%"}, {"frequency_cm-1": 606, "symmetry": "A′", "area_percent_of_strongest": 3, "kinetic_energy_and_motion": "Si 60%, O 39%"}, {"frequency_cm-1": 608, "symmetry": "A″", "area_percent_of_strongest": "<1", "kinetic_energy_and_motion": "Si 60%, O 37%"}, {"frequency_cm-1": 615, "symmetry": "A″", "area_percent_of_strongest": 1, "kinetic_energy_and_motion": "Si 44%, O 40%, Ti 15%"}, {"frequency_cm-1": 646, "symmetry": "A″", "area_percent_of_strongest": 3, "kinetic_energy_and_motion": "Si 60%, O 39%"}, {"frequency_cm-1": 649, "symmetry": "A′", "area_percent_of_strongest": 5, "kinetic_energy_and_motion": "Si 57%, O 39%"}, {"frequency_cm-1": 667, "symmetry": "A′", "area_percent_of_strongest": "<1", "kinetic_energy_and_motion": "O 53%, Si 43%"}, {"frequency_cm-1": 671, "symmetry": "A″", "area_percent_of_strongest": "<1", "kinetic_energy_and_motion": "O 52%, Si 48%"}, {"frequency_cm-1": 729, "symmetry": "A′", "area_percent_of_strongest": "<1", "kinetic_energy_and_motion": "Si 64%, O 36%; stretches Si–O"}, {"frequency_cm-1": 730, "symmetry": "A″", "area_percent_of_strongest": "<1", "kinetic_energy_and_motion": "Si 64%, O 36%; stretches Si–O"}, {"frequency_cm-1": 763, "symmetry": "A′", "area_percent_of_strongest": "<1", "kinetic_energy_and_motion": "Si 65%, O 35%; stretches Si–O"}, {"frequency_cm-1": 763, "symmetry": "A″", "area_percent_of_strongest": "<1", "kinetic_energy_and_motion": "Si 66%, O 34%; stretches Si–O"}, {"frequency_cm-1": 783, "symmetry": "A″", "area_percent_of_strongest": "<1", "kinetic_energy_and_motion": "Si 70%, O 30%; stretches Si–O"}, {"frequency_cm-1": 786, "symmetry": "A′", "area_percent_of_strongest": 2, "kinetic_energy_and_motion": "Si 71%, O 29%; stretches Si–O"}, {"frequency_cm-1": 793, "symmetry": "A″", "area_percent_of_strongest": 2, "kinetic_energy_and_motion": "Si 76%, O 24%; stretches Si–O"}, {"frequency_cm-1": 794, "symmetry": "A′", "area_percent_of_strongest": 10, "kinetic_energy_and_motion": "Si 75%, O 24%; stretches Si–O"}, {"frequency_cm-1": 799, "symmetry": "A′", "area_percent_of_strongest": 4, "kinetic_energy_and_motion": "Si 76%, O 24%; stretches Si–O"}, {"frequency_cm-1": 802, "symmetry": "A″", "area_percent_of_strongest": "<1", "kinetic_energy_and_motion": "Si 74%, O 26%; stretches Si–O"}, {"frequency_cm-1": 954, "symmetry": "A″", "area_percent_of_strongest": 2, "kinetic_energy_and_motion": "O 74%, Si 26%; stretches Si–O"}, {"frequency_cm-1": 955, "symmetry": "A′", "area_percent_of_strongest": 2, "kinetic_energy_and_motion": "O 74%, Si 26%; stretches Si–O"}, {"frequency_cm-1": 958, "symmetry": "A″", "area_percent_of_strongest": 9, "kinetic_energy_and_motion": "O 72%, Si 28%; stretches Si–O"}, {"frequency_cm-1": 958, "symmetry": "A′", "area_percent_of_strongest": 16, "kinetic_energy_and_motion": "O 73%, Si 27%; stretches Si–O"}, {"frequency_cm-1": 970, "symmetry": "A″", "area_percent_of_strongest": 3, "kinetic_energy_and_motion": "O 65%, Si 35%; stretches Si–O"}, {"frequency_cm-1": 973, "symmetry": "A′", "area_percent_of_strongest": 6, "kinetic_energy_and_motion": "O 63%, Si 37%; stretches Si–O"}, {"frequency_cm-1": 973, "symmetry": "A″", "area_percent_of_strongest": 2, "kinetic_energy_and_motion": "O 65%, Si 35%; stretches Si–O"}, {"frequency_cm-1": 975, "symmetry": "A′", "area_percent_of_strongest": 33, "kinetic_energy_and_motion": "O 63%, Si 36%; stretches Si–O"}, {"frequency_cm-1": 983, "symmetry": "A′", "area_percent_of_strongest": 68, "kinetic_energy_and_motion": "O 64%, Si 36%; stretches Si–O"}, {"frequency_cm-1": 987, "symmetry": "A′", "area_percent_of_strongest": 9, "kinetic_energy_and_motion": "O 62%, Si 38%; stretches Si–O"}, {"frequency_cm-1": 988, "symmetry": "A″", "area_percent_of_strongest": 45, "kinetic_energy_and_motion": "O 62%, Si 37%; stretches Si–O"}, {"frequency_cm-1": 994, "symmetry": "A″", "area_percent_of_strongest": 51, "kinetic_energy_and_motion": "O 64%, Si 36%; stretches Si–O"}, {"frequency_cm-1": 995, "symmetry": "A′", "area_percent_of_strongest": 12, "kinetic_energy_and_motion": "O 62%, Si 38%; stretches Si–O"}, {"frequency_cm-1": 1019, "symmetry": "A″", "area_percent_of_strongest": 1, "kinetic_energy_and_motion": "O 79%, Si 21%; stretches Si–O"}, {"frequency_cm-1": 1020, "symmetry": "A′", "area_percent_of_strongest": "<1", "kinetic_energy_and_motion": "O 78%, Si 22%; stretches Si–O"}, {"frequency_cm-1": 1037, "symmetry": "A′", "area_percent_of_strongest": 1, "kinetic_energy_and_motion": "O 78%, Si 22%; stretches Si–O"}, {"frequency_cm-1": 1038, "symmetry": "A″", "area_percent_of_strongest": "<1", "kinetic_energy_and_motion": "O 78%, Si 22%; stretches Si–O"}, {"frequency_cm-1": 1076, "symmetry": "A″", "area_percent_of_strongest": 2, "kinetic_energy_and_motion": "O 76%, Si 24%; stretches Si–O"}, {"frequency_cm-1": 1077, "symmetry": "A′", "area_percent_of_strongest": 2, "kinetic_energy_and_motion": "O 80%, Si 20%; stretches Si–O"}, {"frequency_cm-1": 1082, "symmetry": "A″", "area_percent_of_strongest": "<1", "kinetic_energy_and_motion": "O 66%, Si 33%; stretches Si–O"}, {"frequency_cm-1": 1105, "symmetry": "A′", "area_percent_of_strongest": 3, "kinetic_energy_and_motion": "O 81%, Si 19%; stretches Si–O"}, {"frequency_cm-1": 1106, "symmetry": "A″", "area_percent_of_strongest": 3, "kinetic_energy_and_motion": "O 80%, Si 20%; stretches Si–O"}, {"frequency_cm-1": 1114, "symmetry": "A″", "area_percent_of_strongest": "<1", "kinetic_energy_and_motion": "O 74%, Si 26%; stretches Si–O"}, {"frequency_cm-1": 1117, "symmetry": "A′", "area_percent_of_strongest": "<1", "kinetic_energy_and_motion": "O 84%, Si 16%; stretches Si–O"}, {"frequency_cm-1": 1122, "symmetry": "A″", "area_percent_of_strongest": "<1", "kinetic_energy_and_motion": "O 83%, Si 17%; stretches Si–O"}, {"frequency_cm-1": 1128, "symmetry": "A′", "area_percent_of_strongest": 2, "kinetic_energy_and_motion": "O 67%, Si 33%; stretches Si–O"}, {"frequency_cm-1": 1142, "symmetry": "A′", "area_percent_of_strongest": 2, "kinetic_energy_and_motion": "O 85%; stretches Si–O"}, {"frequency_cm-1": 1145, "symmetry": "A″", "area_percent_of_strongest": "<1", "kinetic_energy_and_motion": "O 85%, Si 15%; stretches Si–O"}, {"frequency_cm-1": 1168, "symmetry": "A′", "area_percent_of_strongest": "<1", "kinetic_energy_and_motion": "O 81%, Si 19%; stretches Si–O"}, {"frequency_cm-1": 1237, "symmetry": "A″", "area_percent_of_strongest": 1, "kinetic_energy_and_motion": "O 72%, Si 28%; stretches Si–O"}], "optical_modes_by_where_symmetry_allows_them": {"Raman and infrared": "70A′ + 71A″"}, "mean_electronic_permittivity": 2.64}, "structure": {"cell": {"a": 12.765, "b": 7.346, "c": 15.123, "beta": 105.09}, "sites": [["Rb", "4a", 0, 0.1237, 0], ["Rb", "4a", 0.0167, 0.3682, 0.3319], ["Ti", "4a", 0.283, 0.2601, 0.9274], ["Si", "4a", 0.0578, 0.1787, 0.7673], ["Si", "4a", 0.2222, 0.4315, 0.5615], ["Si", "4a", 0.2359, 0.0743, 0.2778], ["Si", "4a", 0.2871, 0.0278, 0.5906], ["Si", "4a", 0.3242, 0.4488, 0.2665], ["Si", "4a", 0.4962, 0.1022, 0.0775], ["O", "4a", 0.0443, 0.3012, 0.6762], ["O", "4a", 0.0971, 0.4997, 0.5501], ["O", "4a", 0.1057, 0.0214, 0.2498], ["O", "4a", 0.1343, 0.2765, 0.8545], ["O", "4a", 0.2164, 0.2096, 0.556], ["O", "4a", 0.2374, 0.1405, 0.027], ["O", "4a", 0.2364, 0.2968, 0.2808], ["O", "4a", 0.2694, 0.4937, 0.9811], ["O", "4a", 0.2897, 0.0074, 0.1972], ["O", "4a", 0.2975, 0.4886, 0.6608], ["O", "4a", 0.2981, 0.02, 0.8716], ["O", "4a", 0.3355, 0.3819, 0.8336], ["O", "4a", 0.4148, 0.0625, 0.5914], ["O", "4a", 0.4369, 0.2398, 0.9991], ["O", "4a", 0.441, 0.3445, 0.2892]], "relaxed_in": "r²SCAN", "starting_structure": "a measured one from the Crystallography Open Database"}, "ground_state": {"method": "r²SCAN", "program": "dft", "energy_above_hull_meV_per_atom": 0, "magnetic_order": "none"}, "notes_on_the_results": {"notes": ["Its lines under 50 cm⁻¹ aren't counted among the strongest, in the shares or in the efficiencies. They lie close to the laser's own line, and their areas go nearly as the inverse square of an unsure frequency. As calculated, and in percent of the strongest line above 50 cm⁻¹, those areas are 25 at 26, 6 at 46, 2 at 48 and 10 at 50 cm⁻¹.", "The line at 983 cm⁻¹ is 68% as strong as the strongest, so the calculation's error could make them change places.", "In the vibration at 181 cm⁻¹, with the largest move of an atom taken as 0.1 Å, the first-order changes of length include −0.01 to +0.03 Å for Ti–O (1.93 to 1.99 Å long, and changing most at 1.96) and −0.04 to +0.05 Å for Rb–O (2.93 to 3.46 Å long, and changing most at 3.11).", "For the three strongest lines above 50 cm⁻¹, the sites with at least 15% of the kinetic energy are: O10 (16%) in the A′ line at 181 cm⁻¹; O4 (24%) in the A′ line at 983 cm⁻¹; O4 (19%) in the A′ line at 540 cm⁻¹. An element's sites are numbered in the structure's order."]}, "run_times": {"this_property": ["r²SCAN DFPT Γ-point phonons, permittivity and Born charges with their ground state (48 atoms, 15 k-points, further k-points of its own for the field's response): 6.0 min on 16 vCPUs (Intel Xeon).", "r²SCAN DFPT Raman tensors and χ⁽²⁾ with their ground state (48 atoms, 9 k-points, 18-point k-mesh for the density and further k-points of its own for the field's response): 5.2 min on 16 vCPUs (Intel Xeon).", "Together these used 3.0 vCPU-hours."]}}